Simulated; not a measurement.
{"formula": "CdNpF6", "space_group": "Fm-3m", "property": "relaxed structure and formation energy", "method": {"name": "r²SCAN+U (U = 1 eV on Np)", "program": "dft", "known_error": "On 18 oxides and halides of Np and Pu in our tests, each left out of the fit of its elements' energies, it missed measured formation enthalpies by 0.04 eV per atom on average, but, partly against estimated enthalpies, it put some halides 0.05 to 0.27 too low."}, "notes": ["A learned potential took the relaxation's first steps, and DFT finished it. No distortion of lower symmetry was looked for, except any that an order of spins or orbitals brings, so the crystal may be unstable against one.", "The values with spin–orbit coupling rest on a further run, with no atom moved and the spins started along c. All the others leave it out.", "The hull is built from a list of measured and predicted phases of these elements, in the same method. Most of those were relaxed by a learned potential and then loosely by DFT, which in a few left the potential's cell as it was.", "The energies of the metals with a U, and of O₂, F₂ and Cl₂, each have a shift that is fitted to measured formation enthalpies.", "In our tests on halides, partly against estimated enthalpies, the method favoured trivalent Np too much, by up to 0.25 eV per atom, which bears on the energy above the hull.", "The formation energy is relative to hcp Cd, Np's fitted energy and F₂'s fitted energy.", "Our list of phases has no other structure of this formula, so none was compared.", "The moments on neptunium are the spins alone, without the orbital moment, which opposes the spin and is usually as large or larger. The real moments on neptunium, and their order, may be quite different, or they may vanish.", "Neptunium has no stable isotope, so this crystal is radioactive.", "The formation energy isn't corrected for spin–orbit coupling.", "In our tests on NpO₂ and PuO₂, the gap in r²SCAN+U was 0.9 to 1.4 eV too narrow (against the measured gaps in McCleskey et al., J. Appl. Phys. 113, 013515, 2013).", "With spin–orbit coupling a gap in r²SCAN+U is usually too narrow, so it needn't be nearer the real one than the gap without.", "r²SCAN+U can choose the wrong magnetic order, or give one to a crystal that really has none."], "caution": "Some of these results are doubtful; see the notes after them.", "values": {"formation_energy_eV_per_atom": -3.355, "energy_above_hull_meV_per_atom": 61, "band_gap_eV": 2.84, "gap_is_direct": true, "least_direct_gap_eV": 2.84, "density_g_per_cm3": 4.55, "volume_Å3_per_atom": 21.16, "magnetic_order": "ferromagnetic", "kind_of_order_is_decided_in_this_method": false, "net_moment_μB_per_formula_unit": 3.0, "band_gap_with_spin_orbit_eV": 2.67, "dimensions_of_bonding": 3, "is_polar": false, "nearest_neighbours_Å": {"Np–F": 2.17, "Cd–F": 2.22}, "neighbours": {"Cd": "6 F at 2.22 Å [CdF₆ octahedron]", "Np": "6 F at 2.17 Å [NpF₆ octahedron]", "F": "1 Np at 2.17 Å and 1 Cd at 2.22 Å"}, "lowest_mixture_of_other_formulas": [{"formula": "NpF4", "space_group": "C2/c", "share_of_atoms": 0.625, "formation_energy_eV_per_atom": -3.96, "structure_is_from": "OQMD"}, {"formula": "CdF2", "space_group": "Fm-3m", "share_of_atoms": 0.375, "formation_energy_eV_per_atom": -2.509, "structure_is_from": "the Materials Project"}], "energy_above_that_mixture_meV_per_atom": 61}, "structure": {"cell": {"a": 8.781}, "sites": [["Cd", "4a", 0, 0, 0], ["Np", "4b", 0.5, 0.5, 0.5], ["F", "24e", 0.2527, 0, 0]], "relaxed_in": "r²SCAN+U (U = 1 eV on Np)", "before_relaxation": {"source": "a calculated one, made by putting other elements into a structure from the Materials Project or the Crystallography Open Database and relaxing it with the learned potential PET-OMat", "space_group": "Fm-3m", "cell": {"a": 8.861}, "sites": [["Cd", "4a", 0, 0, 0], ["Np", "4b", 0.5, 0.5, 0.5], ["F", "24e", 0.2542, 0, 0]]}}, "notes_on_the_results": {"notes": ["Another state ties with parallel spins, which are shown by convention.", "The lowest orders that were compared lie within 1 meV per magnetic atom of each other, so in this method the crystal would order only below about 10 K, if at all, unless other pairs of spins couple more strongly.", "Through its 6 F, Cd shares corners with 6 Np. Through its 6 F, Np shares corners with 6 Cd.", "The relaxed crystal is itself among the listed phases, one from OQMD.", "The magnetic order is undecided, since the lowest states are too close to rank with confidence.", "The gap depends on the order: in r²SCAN+U and on the same k-points, another state, with opposed spins and no net moment, has a gap that is 0.10 eV wider.", "Occupations of the f shells' natural orbitals, out of 1 for each spin, with U = 1 eV on Np: Np, majority 1.00 × 3, 0.11 × 3, 0.00 and minority 0.09 × 3, 0.03 × 3, 0.00. These 5f orbitals are found without spin–orbit coupling, which would mix them, so the real states are combinations of them.", "The electrons with a U may settle in several states, and this is the lowest that a search found in this cell.", "The band gap is direct, at L. Both edges of the gap belong to the majority spin."]}, "run_times": {"relaxation_and_ground_state": ["r²SCAN+U single point, 11 runs: from 11 s (8 atoms, 3×3×3 k-mesh, spin-polarised, light settings) to 75 s (16 atoms, 108 k-points, spin-polarised) on 4 vCPUs (Intel Xeon), summing to 5.2 min.", "r²SCAN+U search for the lowest filling of the orbitals, 2 runs (8 atoms, 16 k-points, spin-polarised, light settings): 11 to 91 s each on 4 vCPUs (Intel Xeon).", "r²SCAN+U relaxation (8 atoms, 4×4×4 k-mesh, spin-polarised, 5 steps): 67 s on 4 vCPUs (Intel Xeon).", "r²SCAN+U single point with band energies, 4 runs (8 atoms, spin-polarised): from 22 s (6×6×6 k-mesh, bands at 13 k-points) to 42 s (6×6×6 k-mesh, bands at 32 k-points) on 4 vCPUs (Intel Xeon), summing to 2.2 min.", "r²SCAN+U+SOC single point with band energies (8 atoms, 4×4×4 k-mesh, bands at 10 k-points): 2.3 min on 4 vCPUs (Intel Xeon).", "r²SCAN+U+SOC single point with band energies (8 atoms, 4×4×4 k-mesh, with a search for the band edges over many further k-points): 81 s on 16 vCPUs (Intel Xeon).", "Together these used 71 vCPU-minutes."]}}